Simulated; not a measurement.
{"formula": "LaSiF7", "space_group": "P2_1/m", "property": "band gap", "method": {"name": "HSE06, without phonons or spin–orbit coupling, but for the values that name the coupling", "program": "dft"}, "notes": ["Coordinates of k are in the reciprocal axes of the conventional cell."], "values": {"band_gap_eV": 9.64, "gap_type": "direct", "valence_top_at": "zone-boundary point k = (0.5, 0, 0)", "conduction_bottom_at": "zone-boundary point k = (0.5, 0, 0)", "least_direct_gap_eV": 9.64, "band_gap_with_spin_orbit_eV": 9.56}, "structure": {"cell": {"a": 6.22, "b": 4.983, "c": 7.948, "beta": 101.75}, "sites": [["La", "2e", 0.1689, 0.25, 0.1838], ["Si", "2e", 0.3025, 0.25, 0.7155], ["F", "2e", 0.2628, 0.25, 0.4991], ["F", "2e", 0.343, 0.25, 0.9341], ["F", "2e", 0.8862, 0.25, 0.9368], ["F", "4f", 0.108, 0.0121, 0.7067], ["F", "4f", 0.498, 0.0136, 0.7255]], "relaxed_in": "r²SCAN", "starting_structure": "a guess, made by putting other elements into another crystal's structure, and relaxing or resizing it with learned potentials"}, "ground_state": {"method": "r²SCAN", "program": "dft", "energy_above_hull_meV_per_atom": 0, "band_gap_eV": 6.82, "magnetic_order": "none"}, "notes_on_the_results": {"notes": ["The conduction bands are as low at the zone-boundary point k = (0.5, 0, −0.5), to within 0.01 eV.", "The gap with spin–orbit coupling is HSE06's, less the 0.08 eV that the coupling takes from the gap in r²SCAN on this structure."], "on_the_method": {"known_error": "In our tests on 19 halides to which it gave over 6 eV, HSE06 was 2 eV narrower than the measured gap on average."}}, "run_times": {"this_property": ["HSE06 single point with band energies (18 atoms, 24 k-points, bands at 5 k-points): 18 s on 16 vCPUs (AMD EPYC).", "r²SCAN+SOC single point with band energies (18 atoms, 40 k-points, with a search for the band edges over many further k-points): 12 s on 16 vCPUs (AMD EPYC).", "Together these used 8.0 vCPU-minutes.", "Of these, the runs added for a study of the band edges with spin–orbit coupling (methods run: r²SCAN+SOC) used 3.2 vCPU-minutes.", "A calculation may also rest on runs that weren't added for it."]}}